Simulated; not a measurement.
{"formula": "Ta3AlC2", "space_group": "P6_3/mmc", "property": "plasma frequency and Fermi velocity", "method": {"name": "r²SCAN", "program": "The DFT code and BoltzTraP2 26.3.1", "known_error": "In our tests on 28 metals, its plasma frequencies missed the measured ones by 13% in the median and were mostly too high, most of all in the magnets Fe and FeSn, at 1.7 and 2.6 times the measured."}, "notes": ["BoltzTraP2 interpolated the bands from 1920 irreducible k-points. The sums over the Fermi surface are at 300 K, without spin–orbit coupling. The plasma frequency is Drude's, unscreened. All electrons are taken to have one mean free path λ, which isn't calculated. Correlations that make electrons heavier are left out."], "structure": {"cell": {"a": 3.087, "c": 19.203}, "sites": [["Ta", "2a", 0, 0, 0], ["Ta", "4f", "1/3", "2/3", 0.1342], ["Al", "2b", 0, 0, 0.25], ["C", "4f", "1/3", "2/3", 0.5682]], "relaxed_in": "r²SCAN", "starting_structure": "a measured one from the Crystallography Open Database"}, "values": {"plasma_frequency_eV": 1.74, "rms_fermi_velocity_1e5_m_per_s": 4.83, "resistivity_times_mean_free_path_1e-16_ohm_m2": 79.8, "lowest_plasma_frequency_eV": 1.57, "highest_plasma_frequency_eV": 1.83, "resistivity_times_mean_free_path_along_best_axis_1e-16_ohm_m2": 74.2, "resistivity_times_mean_free_path_along_worst_axis_1e-16_ohm_m2": 93.8}, "ground_state": {"method": "r²SCAN", "program": "dft", "energy_above_hull_meV_per_atom": 0, "magnetic_order": "none"}, "notes_on_the_results": {"notes": ["The plasma frequency is 1.83 eV in the ab plane and 1.57 along c, with a root mean square of 1.74.", "The resistivity times λ is 74.2 × 10⁻¹⁶ Ω m² in the ab plane and 93.8 along c, with a harmonic mean of 79.8."]}, "run_times": {"this_property": ["r²SCAN single point with band energies (12 atoms, 338 k-points, bands at 54 k-points): 7 s on 4 vCPUs (AMD EPYC).", "r²SCAN single point with band energies, 8 runs (12 atoms, 338 k-points): from 4 s (bands at 144 k-points) to 39 s (bands at 1,920 k-points) on 16 vCPUs, summing to 2.0 min.", "BoltzTraP2, band interpolation and Boltzmann transport, 5 runs (12 atoms, 4 bands): from 3 s (54 irreducible k-points) to 38 s (1,920 irreducible k-points) on 4 vCPUs (AMD EPYC), summing to 56 s.", "Together these used 37 vCPU-minutes."]}}